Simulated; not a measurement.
{"formula": "TlSb3S5", "space_group": "P2_1/c", "property": "refractive index and optical absorption", "method": {"name": "r²SCAN+rVV10 by independent particles, moved to HSE06's gap, without excitons, local fields, phonons or spin–orbit coupling", "program": "dft", "known_error": "In our tests on 54 crystals with direct gaps over 1.2 eV, it missed the refractive index measured below the gap by 3% on average, while Abbe numbers were about a quarter too high, and absorption near the edge was often only half the measured."}, "notes": ["If p, d or f levels of Tl and Sb form a band edge, spin–orbit coupling mixes them, which can brighten a weak or forbidden transition, though not one that parity forbids, and can shrink the spread between polarisations.", "The onsets share the error of HSE06's gap. In our tests on 150 semiconductors to which it gave 1 to 4 eV, HSE06 missed the measured gap by 0.3 eV on average, and was up to about 1 eV too narrow in ionic ones.", "Coordinates of k are in the reciprocal axes of the conventional cell.", "The remaining notes are on the crystal's structure and ground state.", "The gap in r²SCAN+rVV10 is typically 20 to 30% too narrow, by our tests."], "caution": "Some of these results are doubtful; see the notes after them.", "structure": {"cell": {"a": 7.247, "b": 15.568, "c": 8.985, "beta": 113.73}, "sites": [["Tl", "4e", 0.0096, 0.231, 0.0373], ["Sb", "4e", -0.0018, 0.0062, 0.2817], ["Sb", "4e", 0.4742, 0.5957, 0.1098], ["Sb", "4e", 0.4962, 0.1311, 0.9321], ["S", "4e", 0.2221, 0.0615, 0.6071], ["S", "4e", 0.2181, 0.6264, 0.8348], ["S", "4e", 0.2496, 0.053, 0.0041], ["S", "4e", 0.2943, 0.661, 0.2609], ["S", "4e", 0.3149, 0.2288, 0.3891]], "relaxed_in": "r²SCAN+rVV10", "starting_structure": "a measured one from the Crystallography Open Database"}, "values": {"refractive_index_at_long_wavelengths": 3.16, "electronic_permittivity": 9.97, "refractive_index_at_589_nm": 3.82, "refractive_index_at_589_nm_by_polarisation": {"at 18° from a": 3.51, "along b": 3.63, "at 41° from c": 4.28}, "birefringence_at_long_wavelengths": 0.416, "birefringence_at_589_nm": 0.78, "abbe_number": null, "onset_of_direct_absorption_at_1_per_μm_eV": 2.21, "onset_above_band_gap_eV": 0.09, "onset_of_direct_absorption_at_10_per_μm_eV": 2.41, "direct_absorption_at_589_nm_per_μm": 0, "efficiency_of_an_ideal_solar_cell_0.5_μm_thick_by_direct_absorption_percent": 17.8}, "ground_state": {"method": "r²SCAN+rVV10", "program": "dft", "energy_above_hull_meV_per_atom": 0, "magnetic_order": "none"}, "notes_on_the_results": {"notes": ["Every transition is moved up by 0.41 eV, which makes the least direct gap 2.15 eV, as in HSE06. The band gap in HSE06 is 2.12 eV, and without phonons nothing is absorbed between the two.", "The transition across r²SCAN+rVV10's least direct gap, at a point near k = (0.17, 0, 0.33), is weak: its Kane energy 2|p|²/m is 0.12 eV, as a mean over polarisations. The first transition at that point whose mean Kane energy is 1 eV or more lies 0.30 eV higher.", "Some polarisation reaches 1 per μm at 2.18 eV, and at 2.28 eV all of them do, a spread of 0.10 eV. The first polarisation lies nearly perpendicular to the ab plane and the last at 4° from a, 78° apart.", "Up to 9 eV, the mean ε₂, smoothed by 0.1 eV, has a peak of 15 at 3.9 eV.", "The mean index rises by 0.8551 from 656 to 486 nm, for an Abbe number of 3.3, which doesn't count, since the crystal absorbs at or near those wavelengths.", "Sunlight (AM1.5G) offers 12.1 mA/cm² above the band gap of 2.12 eV, of which a film 500 nm thick on a mirror, with no reflection at its front, absorbs 10.6. With only the radiative loss of a perfect absorber with that gap, a film's efficiency would be 17.8%.", "Spin–orbit coupling, which is left out, narrows the least direct gap by 0.06 eV, and may move the onsets by as much. The absorption at 589 nm could then be much stronger."]}, "run_times": {"this_property": ["HSE06 single point with band energies (36 atoms, 6 k-points, bands at 11 k-points): 54 s on 32 vCPUs (AMD EPYC).", "r²SCAN+rVV10 single point with independent-particle optics (36 atoms, 24 k-points, 343 bands, k·p interpolation between the k-points): 73 s on 16 vCPUs (AMD EPYC).", "r²SCAN+rVV10 single point with independent-particle optics (36 atoms, 24 k-points, 1 k-point for the optics, 63 empty bands): 39 s on 16 vCPUs (AMD EPYC).", "Together these used 59 vCPU-minutes."]}}